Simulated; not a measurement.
{"formula": "Sc4Ni3", "space_group": "C2/m", "property": "orbital make-up of the electronic states", "method": {"name": "r²SCAN, with Löwdin's projections of the states", "program": "our DFT code", "known_error": "In our tests on 61 crystals, our DFT code and VASP agreed within 0.05 eV on a centre and 1 point on a share nine times in ten, but another choice of orbitals often changes a share by 10 to 60% of itself, and typically moves a centre by 0.1 eV, or by 0.3 for an early metal's d and 0.7 for a metal's p."}, "notes": ["Our DFT code projects the states on free atoms' orbitals, made orthogonal by Löwdin's method, and our own script averages over energy, so counts and shares are approximate.", "A shell's centre is the mean energy of the middle 80% of its filled states, over all its element's atoms, and its marks are the means around their 10% and 90% points. Its count includes its share of the bonds, so a formally empty shell has one too.", "Energies are from the Fermi level, and states are counted down to −12 eV, or −17 for Sc 3d. A shell may have gaps between its marks, so its centre is a mean and needn't be a level. Weight in a distant band can pull a mark far out, and the centre too.", "Densities of states are of both spins, and are converged to about 5%, except beside narrow peaks and in dips. Those at the Fermi level are averaged over about 0.1 eV, so beside a steep edge they take in its tail.", "The rest of the states lies in shells that aren't named, such as most elements' outer s, or in no orbital, as between the atoms. Most metals' empty p shells aren't projected on, so their neighbours' counts and shares take in part of that weight.", "The d shell of Sc is wide enough to take in part of the neighbours' states, so its weight in the filled states and at the Fermi level can be too high."], "structure": {"cell": {"a": 12.579, "b": 4.223, "c": 5.025, "beta": 105.94}, "sites": [["Sc", "4i", 0.1577, 0, 0.7908], ["Sc", "4i", 0.4047, 0, 0.7269], ["Ni", "2a", 0, 0, 0], ["Ni", "4i", 0.2237, 0, 0.3302]], "relaxed_in": "r²SCAN", "starting_structure": "a calculated one from the Alexandria database"}, "values": {"filled_shells": {"Sc 3d": {"electrons_per_atom": 1.9, "centre_eV": -1.78, "lower_mark_eV": -3.4, "upper_mark_eV": -0.2}, "Ni 3d": {"electrons_per_atom": 8.9, "centre_eV": -2.2, "lower_mark_eV": -2.9, "upper_mark_eV": -1.3}}, "states_at_the_fermi_level_per_eV_per_atom": 0.63, "mean_states_per_eV_per_atom_in_ranges_from_the_fermi_level": {"−1.5 to 0 eV": 0.79, "−0.3 to 0 eV": 0.76, "0 to 0.3 eV": 0.67, "0 to 1.5 eV": 1.07}, "shares_at_the_fermi_level_percent": {"Sc 3d": 61, "Ni 3d": 14, "the rest": 25}, "states_at_the_fermi_level_per_eV_per_atom_of_its_element": {"Sc 3d": 0.67, "Ni 3d": 0.2}}, "ground_state": {"method": "r²SCAN", "program": "our DFT code", "energy_above_hull_meV_per_atom": 83, "magnetic_order": "none"}, "notes_on_the_results": {"notes": ["Within 1.5 eV of the Fermi level the density of states, per eV and atom and averaged over about 0.1 eV, is highest (2.10) at the lower end of that range. Within 1.5 eV of the Fermi level it is lowest (0.61) at −0.90 eV."]}, "run_times": {"this_property": ["Our DFT code, r²SCAN single point with density of states (7 atoms, 648 k-points, 4,046-point k-mesh for the density of states): 58 s on 16 vCPUs (Intel Xeon)."]}}